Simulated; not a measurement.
{"material": "amorphous SiO₂/largely crystalline HfO₂ with an oxide layer of 75% Sr and 25% La", "family": "dipole layers between amorphous silica and largely crystalline hafnia", "design": {"dopant": "La", "codopant": "Sr", "share": 75}, "added_cations_1e14_per_cm2": {"La": 1.81, "Sr": 5.44}, "method": "Learned potentials made this structure. NEP89 quenched the two films, and PET-MAD relaxed them, and then, with every mass set to 25 u, melted the middle of the stack at 5000 K, held it at 3200 K for 4.5 ps, cooled it to 1400 K in 9 ps and then to 100 K, and relaxed it. r²SCAN at 500 eV (PAW, Γ point, dipole correction) then relaxed it for up to 12 steps, towards 0.12 eV/Å. Atoms tagged 0 stayed where the potentials put them, and those tagged 2 moved as one body. The undoped stacks' and crystalline oxides' values were calculated beforehand in the DFT code, with the same PAW files. A threshold shift is the vacuum step of a blank, which is the same stack with a layer of HfO₂, less this stack's.", "check_against_measurements": "This method missed its check: for six elements, differences between mean shifts were 0.32 V off, where 0.25 was allowed and predicting no change gives 0.44. That supports a large change's direction, and not its size. The other quantities are unchecked. Measured with Sr alone, in other stacks: the most negative of five caps of unknown dose (Kirsch et al., Applied Physics Letters, 2008), whose shifts were 0.25 to 0.6 V in size (Sivasubramani et al., VLSI Symposium 2007).", "limits": "There is no silicon channel, gate metal or fixed charge, and the layer was put at the interface by hand. The potentials have no explicit long-range electrostatics. PET-MAD's energies favour large dipoles more than r²SCAN's do, so it probably exaggerates differences between layers. The slab's free faces can set its gap. The melt's height is fixed by an assumed volume for each oxide, which the added thickness mostly repeats.", "note": "This is one small glass. Its step scatters from glass to glass by 0.6 to 1.2 V, depending on the layer, so only the mean of many is a prediction. A state's shares are as the DFT code divides it among the atoms, and another division would give other shares.", "zero_of_the_shifts": "The blank only adds HfO₂ to HfO₂, which should shift nothing, yet its vacuum step lies 0.26 ± 0.05 V from that of the stack with no layer, for an unknown cause. So the zero of these shifts is unsure by about that much, and those from the blank were mostly more negative than the measured ones.", "threshold_shift_of_all_cells_V": {"mean": -1.017, "standard_error": 0.077, "cells": 128, "mean_from_the_stack_with_no_layer": -0.752}, "r2SCAN": {"vacuum_step_hafnia_less_silica_eV": -1.426, "slab_gap_eV": 3.757, "highest_filled_state_shares": {"O": 0.93, "Si": 0.05, "Hf": 0.0, "Sr": 0.02, "La": 0.0}, "lowest_empty_state_shares": {"O": 0.4, "Si": 0.0, "Hf": 0.6, "Sr": 0.0, "La": 0.0}, "threshold_shift_V": 0.087, "largest_force_left_eV_per_angstrom": 0.1, "dopants": {"La": {"effective_coordination_number": 4.72, "oxygen_bond_angstrom": 2.391, "share_of_its_oxygens_on_Si": 0.42, "share_of_its_oxygens_on_Hf": 0.58}, "Sr": {"effective_coordination_number": 4.79, "oxygen_bond_angstrom": 2.531, "share_of_its_oxygens_on_Si": 0.65, "share_of_its_oxygens_on_Hf": 0.57}}, "Si_O_Si_bridges": 39, "oxygens_on_one_Si": 18, "O_O_bonds": 0}, "structure_from_the_learned_potentials": {"cell_angstrom": [10.5, 10.5, 30.0], "elements": "O Si O O O O Si O O O Si O O O Si O O Si O Si O Si O O O Si O Si Si O Si Si O O O O Si O O O O O Si O O O O O Si Si Si Si O O O O O O O O Si O O Si Si Si O O Si O Si O Hf O O O Hf Hf Hf O O O Hf Hf O O O Hf Hf O O Hf O O O O Hf O O Hf Hf Hf O O O O O O Hf O Hf O O O O O Hf O Hf Hf O Hf O Hf O O O O O O Hf O Hf O O O O O Hf Hf O O O O O Sr O O Sr O O Sr Sr La Sr O Sr O La O O", "tags": "10101111011001011011101010001011110111000010000100101010010000010110110022222221112212211212111112211222112221112121212121212121221122121211121111111111111111111", "positions_angstrom": [[8.354, 0.52, 11.339], [9.276, 6.598, 9.127], [8.931, 6.44, 13.878], [2.996, 5.014, 5.41], [8.124, 3.18, 10.668], [8.357, 8.765, 13.013], [7.646, 7.011, 16.67], [2.366, 9.164, 11.756], [1.563, 6.036, 7.141], [8.586, 6.026, 10.535], [9.718, 4.947, 14.014], [9.256, 2.443, 7.695], [2.486, 1.594, 9.134], [4.127, 1.17, 12.925], [8.118, 1.306, 7.584], [6.587, 0.068, 13.197], [3.575, 5.503, 12.287], [5.619, 5.34, 8.681], [4.977, 9.452, 11.438], [3.515, 8.925, 10.685], [9.623, 4.46, 12.434], [3.418, 9.474, 7.664], [7.306, 7.449, 18.215], [8.483, 7.932, 8.609], [0.753, 9.248, 17.273], [4.455, 5.193, 6.113], [5.246, 6.572, 5.751], [1.819, 4.564, 6.477], [5.322, 0.432, 12.206], [4.248, 5.209, 7.771], [3.042, 1.073, 16.801], [1.847, 2.987, 9.95], [0.744, 5.16, 14.456], [3.57, 7.269, 10.347], [0.328, 7.123, 9.073], [5.991, 6.741, 16.367], [8.206, 10.454, 12.894], [2.816, 4.402, 9.996], [0.644, 3.569, 8.982], [4.739, 2.2, 7.827], [10.146, 8.079, 6.699], [4.772, 8.794, 7.088], [9.155, 8.0, 14.312], [6.522, 4.073, 8.162], [7.016, 1.912, 6.55], [3.622, 9.763, 9.267], [6.17, 6.789, 8.209], [5.993, 1.61, 11.218], [5.922, 2.996, 7.071], [5.887, 7.631, 6.835], [7.489, 1.674, 10.557], [8.675, 8.676, 7.183], [1.528, 6.323, 17.646], [8.685, 10.321, 7.232], [1.514, 2.515, 11.405], [0.257, 4.085, 6.374], [2.465, 3.141, 6.999], [0.148, 8.49, 14.432], [2.119, 8.528, 7.517], [7.323, 1.287, 8.998], [10.026, 3.853, 7.828], [3.101, 0.407, 6.931], [5.366, 3.873, 5.811], [4.763, 6.49, 15.247], [0.922, 7.451, 7.58], [8.339, 4.586, 11.476], [6.988, 4.953, 12.279], [9.201, 5.213, 8.228], [3.63, 5.62, 10.708], [5.24, 5.366, 10.24], [3.167, 1.871, 7.679], [7.318, 8.254, 6.345], [9.738, 2.473, 23.06], [8.383, 9.477, 24.521], [3.132, 5.973, 24.531], [8.382, 5.972, 24.522], [9.751, 5.972, 23.054], [7.081, 4.22, 24.16], [9.75, 9.474, 23.052], [9.562, 5.905, 20.961], [2.379, 1.555, 18.269], [2.114, 8.724, 19.327], [1.836, 7.722, 24.161], [7.088, 7.723, 24.152], [10.364, 2.769, 17.174], [8.324, 0.737, 22.57], [5.933, 2.475, 24.589], [8.568, 3.795, 16.896], [3.347, 7.685, 20.473], [3.074, 4.215, 22.58], [5.129, 0.94, 19.101], [1.828, 0.725, 24.168], [4.336, 4.347, 18.772], [9.534, 2.554, 20.81], [7.032, 5.939, 20.301], [6.907, 9.124, 20.097], [3.313, 0.762, 20.18], [0.68, 2.473, 24.59], [5.603, 4.22, 22.776], [3.137, 4.379, 20.423], [2.401, 8.161, 17.294], [4.498, 5.973, 23.058], [0.355, 4.22, 22.778], [5.943, 5.978, 24.58], [1.925, 6.177, 20.498], [4.342, 2.086, 16.676], [3.087, 7.725, 22.576], [5.602, 0.727, 22.776], [4.486, 2.474, 23.067], [1.248, 0.658, 20.192], [0.307, 2.249, 19.099], [4.462, 5.966, 20.859], [5.944, 9.471, 24.582], [4.316, 4.952, 15.168], [5.613, 7.724, 22.764], [6.806, 2.935, 19.985], [7.081, 0.726, 24.159], [9.394, 4.37, 18.84], [4.498, 9.475, 23.06], [8.242, 7.704, 20.344], [3.124, 2.476, 24.549], [0.234, 9.558, 19.265], [8.325, 4.214, 22.572], [8.216, 4.227, 20.488], [0.691, 5.976, 24.585], [9.873, 7.648, 19.087], [3.132, 9.476, 24.532], [3.866, 2.526, 20.916], [0.354, 0.727, 22.777], [3.073, 0.737, 22.581], [5.7, 5.941, 18.793], [9.487, 9.386, 20.923], [1.83, 4.22, 24.167], [8.375, 2.475, 24.54], [8.885, 3.881, 14.918], [0.365, 7.724, 22.767], [6.7, 4.532, 17.781], [8.338, 7.725, 22.567], [5.67, 2.692, 18.107], [0.374, 5.852, 19.221], [4.12, 9.524, 20.93], [0.69, 9.47, 24.583], [4.279, 7.472, 18.598], [8.175, 8.23, 15.675], [1.996, 1.349, 15.597], [1.678, 0.784, 12.925], [3.487, 9.989, 16.99], [5.375, 7.116, 13.879], [5.712, 9.409, 17.88], [3.427, 7.38, 15.663], [9.278, 0.606, 13.834], [1.989, 7.116, 13.473], [4.916, 3.64, 13.143], [6.522, 7.218, 12.086], [10.109, 0.497, 16.04], [1.444, 3.92, 19.46], [2.124, 4.146, 16.239], [8.7, 5.838, 16.626], [7.663, 0.735, 20.318], [9.564, 0.592, 18.659], [7.372, 2.139, 17.213]]}, "structure_after_r2SCAN": {"cell_angstrom": [10.5, 10.5, 30.0], "elements": "O Si O O O O Si O O O Si O O O Si O O Si O Si O Si O O O Si O Si Si O Si Si O O O O Si O O O O O Si O O O O O Si Si Si Si O O O O O O O O Si O O Si Si Si O O Si O Si O Hf O O O Hf Hf Hf O O O Hf Hf O O O Hf Hf O O Hf O O O O Hf O O Hf Hf Hf O O O O O O Hf O Hf O O O O O Hf O Hf Hf O Hf O Hf O O O O O O Hf O Hf O O O O O Hf Hf O O O O O Sr O O Sr O O Sr Sr La Sr O Sr O La O O", "tags": "10101111011001011011101010001011110111000010000100101010010000010110110022222221112212211212111112211222112221112121212121212121221122121211121111111111111111111", "positions_angstrom": [[8.408, 0.666, 11.276], [9.276, 6.598, 9.127], [9.038, 6.648, 13.654], [2.996, 5.014, 5.41], [8.085, 3.272, 10.607], [8.531, 8.929, 12.775], [7.766, 7.399, 16.425], [2.436, 9.207, 11.724], [1.563, 6.036, 7.141], [8.56, 6.07, 10.514], [9.797, 5.15, 13.852], [9.256, 2.443, 7.695], [2.486, 1.594, 9.134], [4.178, 1.156, 12.944], [8.118, 1.306, 7.584], [6.658, 0.107, 13.144], [3.567, 5.425, 12.284], [5.619, 5.34, 8.681], [5.053, 9.495, 11.383], [3.592, 8.935, 10.678], [9.677, 4.542, 12.322], [3.418, 9.474, 7.664], [7.442, 7.893, 17.951], [8.483, 7.932, 8.609], [0.908, 9.761, 17.017], [4.455, 5.193, 6.113], [5.246, 6.572, 5.751], [1.819, 4.564, 6.477], [5.369, 0.463, 12.182], [4.248, 5.209, 7.771], [3.223, 1.527, 16.547], [1.866, 3.008, 9.942], [0.805, 5.369, 14.32], [3.63, 7.268, 10.394], [0.328, 7.123, 9.073], [6.112, 7.123, 16.146], [8.272, 10.586, 12.8], [2.842, 4.414, 9.945], [0.644, 3.569, 8.982], [4.739, 2.2, 7.827], [10.146, 8.079, 6.699], [4.772, 8.794, 7.088], [9.33, 8.212, 14.081], [6.522, 4.073, 8.162], [7.016, 1.912, 6.55], [3.622, 9.763, 9.267], [6.17, 6.789, 8.209], [5.996, 1.662, 11.199], [5.922, 2.996, 7.071], [5.887, 7.631, 6.835], [7.476, 1.763, 10.522], [8.675, 8.676, 7.183], [1.643, 6.832, 17.409], [8.685, 10.321, 7.232], [1.539, 2.554, 11.399], [0.257, 4.085, 6.374], [2.465, 3.141, 6.999], [0.335, 8.655, 14.191], [2.119, 8.528, 7.517], [7.323, 1.287, 8.998], [10.026, 3.853, 7.828], [3.101, 0.407, 6.931], [5.366, 3.873, 5.811], [4.848, 6.821, 15.083], [0.922, 7.451, 7.58], [8.328, 4.636, 11.46], [7.015, 5.022, 12.302], [9.201, 5.213, 8.228], [3.666, 5.592, 10.72], [5.271, 5.363, 10.241], [3.167, 1.871, 7.679], [7.318, 8.254, 6.345], [9.886, 3.014, 22.784], [8.531, 10.018, 24.244], [3.281, 6.514, 24.254], [8.531, 6.513, 24.246], [9.899, 6.512, 22.777], [7.23, 4.761, 23.883], [9.899, 10.015, 22.775], [9.711, 6.44, 20.699], [2.595, 2.046, 18.016], [2.26, 9.247, 19.078], [1.984, 8.263, 23.884], [7.236, 8.264, 23.875], [10.519, 3.259, 16.996], [8.473, 1.278, 22.294], [6.081, 3.016, 24.312], [8.687, 4.214, 16.745], [3.508, 8.217, 20.197], [3.223, 4.756, 22.303], [5.29, 1.423, 18.86], [1.976, 1.266, 23.891], [4.449, 4.862, 18.486], [9.68, 3.093, 20.558], [7.178, 6.481, 20.074], [7.076, 9.644, 19.759], [3.475, 1.277, 19.926], [0.829, 3.014, 24.313], [5.752, 4.761, 22.499], [3.28, 4.908, 20.152], [2.544, 8.64, 17.039], [4.647, 6.514, 22.781], [0.503, 4.761, 22.501], [6.091, 6.519, 24.304], [2.087, 6.701, 20.226], [4.546, 2.512, 16.378], [3.235, 8.266, 22.3], [5.751, 1.268, 22.499], [4.634, 3.015, 22.79], [1.405, 1.176, 19.938], [0.46, 2.75, 18.919], [4.624, 6.489, 20.569], [6.092, 10.012, 24.305], [4.408, 5.285, 15.14], [5.762, 8.265, 22.487], [6.906, 3.452, 19.814], [7.23, 1.267, 23.882], [9.538, 4.894, 18.615], [4.646, 10.016, 22.783], [8.394, 8.231, 20.072], [3.272, 3.017, 24.272], [0.387, 10.061, 18.995], [8.474, 4.755, 22.295], [8.323, 4.767, 20.229], [0.84, 6.517, 24.308], [10.014, 8.163, 18.813], [3.28, 10.017, 24.255], [4.008, 3.057, 20.633], [0.503, 1.268, 22.5], [3.222, 1.278, 22.304], [5.831, 6.454, 18.558], [9.642, 9.905, 20.653], [1.978, 4.761, 23.89], [8.523, 3.016, 24.263], [8.925, 4.134, 14.777], [0.513, 8.264, 22.491], [6.868, 4.992, 17.639], [8.486, 8.266, 22.29], [5.771, 3.185, 17.899], [0.511, 6.364, 18.985], [4.279, 10.045, 20.669], [0.839, 10.011, 24.306], [4.425, 7.998, 18.32], [8.316, 8.555, 15.389], [2.143, 1.8, 15.381], [1.739, 0.797, 12.874], [3.658, 10.446, 16.733], [5.392, 7.341, 13.653], [5.914, 9.938, 17.514], [3.552, 7.77, 15.461], [9.29, 0.766, 13.773], [2.123, 7.238, 13.303], [4.932, 3.68, 13.301], [6.688, 7.324, 11.964], [10.248, 1.06, 15.873], [1.6, 4.432, 19.184], [2.204, 4.542, 16.143], [8.812, 6.221, 16.37], [7.813, 1.261, 20.025], [9.725, 1.105, 18.418], [7.49, 2.555, 17.096]]}, "run_times": ["melt and quench of 2 cells with the learned potential PET-MAD, 64 runs (161 atoms): 2,054 to 5,359 s each on 4 vCPUs (AMD EPYC, Intel Xeon).", "r²SCAN relaxation, 128 runs (161 atoms): 134 to 1,491 s each on 16 vCPUs (AMD EPYC, Intel Xeon).", "HSE06 single point, 4 runs (161 atoms): 350 to 534 s each on 16 vCPUs (AMD EPYC)."]}